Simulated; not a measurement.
{"formula": "Y5Te", "space_group": "Cm", "property": "plasma frequency and Fermi velocity", "method": {"name": "r²SCAN", "program": "The DFT code and BoltzTraP2 26.3.1", "known_error": "In our tests on 28 metals, its plasma frequencies missed the measured ones by 13% in the median and were mostly too high, most of all in the magnets Fe and FeSn, at 1.7 and 2.6 times the measured."}, "notes": ["BoltzTraP2 interpolated the bands from 314 irreducible k-points. The sums over the Fermi surface are at 300 K, without spin–orbit coupling. The plasma frequency is Drude's, unscreened. All electrons are taken to have one mean free path λ, which isn't calculated. Correlations that make electrons heavier are left out.", "These are the figures of the magnetic order that is given, and can change much with that order.", "The remaining notes are on the crystal's structure and ground state.", "r²SCAN can give a metal moments that are too large, or that the real one lacks, and can choose the wrong order."], "caution": "The crystal's structure or ground state is in some doubt; see the notes after the results.", "values": {"plasma_frequency_eV": 1.62, "rms_fermi_velocity_1e5_m_per_s": 2.24, "resistivity_times_mean_free_path_1e-16_ohm_m2": 46.4, "lowest_plasma_frequency_eV": 1.02, "highest_plasma_frequency_eV": 2.08, "resistivity_times_mean_free_path_along_best_axis_1e-16_ohm_m2": 30.5, "resistivity_times_mean_free_path_along_worst_axis_1e-16_ohm_m2": 96.5, "spin_polarisation_of_current_percent": 1}, "structure": {"cell": {"a": 11.93, "b": 3.825, "c": 8.669, "beta": 101.34}, "sites": [["Y", "2a", 0, 0, 0], ["Y", "2a", -0.0466, 0, 0.5857], ["Y", "2a", 0.2501, 0, 0.7482], ["Y", "2a", 0.3538, 0, 0.258], ["Y", "2a", 0.6402, 0, 0.3698], ["Te", "2a", 0.7132, 0, 1.0194]], "relaxed_in": "r²SCAN", "starting_structure": "a calculated one from the Alexandria database"}, "ground_state": {"method": "r²SCAN", "program": "dft", "energy_above_hull_meV_per_atom": 116, "magnetic_order": "ferrimagnetic"}, "notes_on_the_results": {"notes": ["The plasma frequency is 2.08 eV along b, 1.59 at 3° from the normal to the ab plane and 1.02 at 3° from a, with a root mean square of 1.62.", "The resistivity times λ is 30.5 × 10⁻¹⁶ Ω m² along b, 46.4 at 2° from the normal to the ab plane and 96.5 at 2° from a, with a harmonic mean of 46.4.", "The mean plasma frequency is 1.15 eV for the spin of the positive moments and 1.14 eV for the spin of the negative moments, which add in squares. In these sums the two spins have 0.21 and 0.44 states per eV and atom, with root-mean-square velocities of 2.77 and 1.92 × 10⁵ m/s. With one relaxation time, the current's spin polarisation is 1%, in favour of the spin of the positive moments.", "The remaining notes are on the crystal's structure and ground state.", "The crystal's relaxation moved far from the starting structure."]}, "run_times": {"this_property": ["r²SCAN single point with band energies, 3 runs (6 atoms, 600 k-points, spin-polarised): from 2.9 min (bands at 314 k-points) to 3.6 min (bands at 320 k-points) on 16 vCPUs (Intel Xeon), summing to 9.4 min.", "BoltzTraP2, band interpolation and Boltzmann transport, 2 runs (6 atoms, 10 bands): 6 s (111 irreducible k-points) and 7 s (314 irreducible k-points) on 4 vCPUs (Intel Xeon).", "Together these used 2.5 vCPU-hours."]}}